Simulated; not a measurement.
{"formula": "Fe2B", "space_group": "I4/mcm", "property": "relaxed structure and ground state", "method": {"name": "optB88-vdW", "program": "VASP 6.6.1", "in_general": "The crystal is relaxed with density functional theory in VASP, a plane-wave PAW code, using optB88-vdW, a nonlocal van der Waals functional, with spin. DFT starts from a learned potential's guess (PET-MAD or PET-OMat) where that lies near the starting structure, and from the starting structure too where the guess goes far. A few collinear magnetic orders are tried wherever a moment survives, and the relaxation keeps the starting symmetry unless such an order lowers it. All this is at 0 K, for perfectly ordered crystals, without zero-point energy, spin–orbit coupling or a Hubbard U. VASP gives the energies, forces and stresses, and our own optimiser moves the atoms and the cell, with the stress corrected for the finite cutoff.", "caveats": ["This functional's exchange is a GGA's, which makes a magnetic insulator's gap far too narrow, or closes it. In our test rev-vdW-DF2 gave NiCl₂ 1.0 eV, where HSE06 gave 4.2."]}, "notes": ["This functional's exchange is a GGA's, which makes a magnetic insulator's gap far too narrow, or closes it. In our test rev-vdW-DF2 gave NiCl₂ 1.0 eV, where HSE06 gave 4.2."], "structure": {"cell": {"a": 5.045, "c": 4.236}, "sites": [["Fe", "8h", 0.1663, 0.6663, 0], ["B", "4a", 0, 0, 0.25]], "relaxed_in": "optB88-vdW", "starting_structure": "a measured one from the Crystallography Open Database", "before_relaxation": {"space_group": "I4/mcm", "cell": {"a": 5.109, "c": 4.249}, "sites": [["Fe", "8h", 0.1661, 0.6661, 0], ["B", "4a", 0, 0, 0.25]]}}, "values": {"volume_Å3_per_atom": 8.98, "density_g_per_cm3": 7.55, "formation_energy_eV_per_atom": -0.27, "band_gap_eV": 0.0, "magnetic_order": "ferromagnetic", "net_spin_moment_μB_per_formula_unit": 3.61, "largest_atomic_spin_moment_μB": 1.85}, "measured": ["Measured at an unlisted temperature: a = 5.109 Å and c = 4.249 Å (Anisotropy in single-crystal refractory compounds, Proceedings of an international symposium 1, 3, 1968; COD 1511153). The relaxed volume is 2.8% smaller. In the measured cell, the relaxed fractional coordinates put every atom within 0.01 Å of its measured place."], "notes_on_the_results": {"notes": ["Relaxed Fe₂B: space group I4/mcm, 6 atoms in the primitive cell, 8.98 Å³ per atom, 7.55 g/cm³", "Neighbours: Fe has 4 B at 2.16 Å and 11 Fe at 2.37 to 2.70 Å. B has 2 B at 2.12 Å and 8 Fe at 2.16 Å.", "Formation energy: −0.270 eV per atom, from ferromagnetic bcc Fe (space group Im-3m) and α-rhombohedral B (space group R-3m).", "Magnetism: ferromagnetic, with a net moment of 3.61 μB per formula unit (μ₀M = 1.560 T). The moments within atomic spheres, whose radii are about 0.4 of each atom's shortest bond and so grow with it, are Fe 1.85, B −0.12 μB.", "This is the lowest state found from 15 collinear starts. On the structure relaxed from parallel spins, rougher runs with fewer k-points give the states these energies in meV per Fe, by the share of Fe–Fe pairs that are opposed: parallel, 0; none at 2.37 Å, half at 2.43 Å, none at 2.66 Å and none at 3.76 Å, +76; none at 2.37 Å, half at 2.43 Å, half at 2.66 Å and all at 3.76 Å (0.2 to 1.9 μB on Fe), +96; none at 2.37 Å, half at 2.43 Å, half at 2.66 Å and all at 3.76 Å, +98; all at 2.37 Å, none at 2.43 Å, half at 2.66 Å and all at 3.76 Å (1.5 μB on Fe), +132. With each relaxed and with the full k-points, the best other state of short period (none at 2.37 Å, none at 2.43 Å and all at 3.76 Å) lies 82 meV per Fe higher. An order that turns over less often, as with two layers up and two down, or unevenly, as with one spin in four, lies closer to parallel spins, at +71 meV per Fe with the full k-points, but isn't counted as the best other state. The list leaves out further states, from +144 up.", "Band gap (optB88-vdW): none, so it is a metal. The density of states at the Fermi level, averaged over about 0.1 eV, is 0.77 per eV per atom. Its spin polarisation is 23%, in favour of the minority spin."]}, "run_times": {"this_calculation": ["VASP, optB88-vdW single point, 17 runs: from 30 s (6 atoms, 8×8×8 k-mesh, light settings) to 57 min (12 atoms, 256 k-points, spin-polarised, light settings) on 16 vCPUs, summing to 98 min.", "VASP, optB88-vdW single point, 2 runs (24 atoms, spin-polarised): 5.8 min (128 k-points, light settings) and 17 min (216 k-points) on 32 vCPUs (AMD EPYC).", "The learned potential PET-OMat, finite-difference Hessian to precondition DFT's relaxation, 7 runs: from 7 s to 10 s (both of those: 6 atoms) on 4 vCPUs (AMD EPYC), summing to 60 s.", "VASP, optB88-vdW relaxation, 6 runs: from 2.1 min (6 atoms, 360 k-points, 4 steps) to 14 min (12 atoms, 180 k-points, spin-polarised, 4 steps) on 16 vCPUs, summing to 44 min.", "VASP, optB88-vdW relaxation (24 atoms, 100 k-points, spin-polarised, 4 steps): 21 min on 32 vCPUs (AMD EPYC).", "VASP, optB88-vdW single point with band energies (6 atoms, 864 k-points, bands at 216 k-points, spin-polarised): 2.6 min on 16 vCPUs (Intel Xeon).", "Together these used 62 vCPU-hours."]}}